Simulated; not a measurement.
{"formula": "ZrNiSn", "space_group": "F-43m", "property": "the gap in a hybrid that is tuned to an exact condition in this crystal", "method": {"name": "an optimally tuned hybrid, starting from the crystal as relaxed in r²SCAN", "program": "Our DFT code; Quantum ESPRESSO 7.5 and the patched development version 8.0dev_s227 for the tuning; Wannier90 4.0.3", "run_in": "an optimally tuned hybrid with spin–orbit coupling", "in_general": "It is a PBE-based variant of Wing et al.'s hybrid (arXiv:2012.03278). Exact exchange has a share 1/ε∞ at long range. At short range it is tuned until removing an electron from a valence Wannier function costs its level's depth. Elements beyond Ni bring spin–orbit coupling. On 16 simple solids' measured cells, ours missed measured gaps by 0.13 eV on average, 0.4 at worst, allowing for omitted zero-point motion. Quantum ESPRESSO gives the energies, Wannier90 the function, pydefect the images' term and our DFT code the bands. Our own scripts find the share and the function's level and spread, and take spin–orbit coupling and off-mesh edges from a simpler hybrid.", "caveats": ["With r²SCAN's permittivity in place of a hybrid's, this version's gaps lay 0.1 eV under the published method's on average in 16 solids, and 0.3 eV under at most."]}, "notes": ["The crystal as relaxed in r²SCAN was calculated, with no atom moved, in a hybrid based on PBE whose share of exact exchange changes smoothly with the distance between electrons, from one value to another, and is half-way at 1.3 Å. That distance, set by a range parameter of 0.2 per bohr, is held fixed. Quantum ESPRESSO and Wannier90 tuned the share, and our DFT code gave the bands.", "The share at short range was tuned on a Wannier function of the topmost isolated valence bands (8 per formula unit). Of the functions nearest to Sn, which make up 82% of the levels near the valence top, it had the highest mean level in a first trial. Its centre is 0.56 Å from Sn, and its spread is 5.76 Å²."], "values": {"band_gap_by_the_optimally_tuned_hybrid_in_eV": 0.64, "excess_of_the_least_direct_gap_over_the_band_gap_by_the_optimally_tuned_hybrid_in_eV": 0.35, "tuned_share_of_exact_exchange_at_short_range_in_%": 11.6, "spread_of_the_Wannier_function_that_it's_tuned_on_in_Å²": 5.76}, "structure": {"cell": {"a": 6.114}, "sites": [["Zr", "4a", 0, 0, 0], ["Ni", "4c", 0.25, 0.25, 0.25], ["Sn", "4b", 0.5, 0.5, 0.5]], "relaxed_in": "r²SCAN", "starting_structure": "a calculated one from the Materials Project"}, "notes_on_the_results": {"notes": ["At long range the share is 5.2%, the inverse of the electronic permittivity, which by perturbation theory in r²SCAN is 19.3.", "In exact theory, taking an electron out of the highest filled level costs just that level's depth. A solid's bands are too spread out to show whether a hybrid obeys this, so it is asked of the function. In a cell of 39 atoms, with 0.12 eV added for the hole's periodic images, taking the electron out cost 0.01 eV less than the depth at a share of 13%, and 0.09 eV less than the depth at a share of 22%. A straight line through those gives the tuned share, 11.6%. An error of a tenth in the images' term would move that by 1.3 points.", "Band gap in the tuned hybrid, with spin–orbit coupling: 0.64 eV, indirect, from Γ to X. The least direct gap is 0.99 eV, at X. Without the coupling the band gap is the same."]}, "run_times": {"this_calculation": ["Our DFT code, r²SCAN DFPT permittivity and Born charges with their ground state (3 atoms, 7×7×7 k-mesh, 8×8×8 k-mesh for the field's response in a reduced basis): 83 s on 4 vCPUs (AMD EPYC).", "pydefect, image-charge correction: 2 s on 4 vCPUs (Intel Xeon).", "Our DFT code, PBE-based global hybrid single point (3 atoms, 7×7×7 k-mesh): 17 s on 16 vCPUs (Intel Xeon).", "Our DFT code, PBE-based global hybrid single point with band energies (3 atoms, 7×7×7 k-mesh, bands at 2 k-points): 13 s on 16 vCPUs (AMD EPYC).", "Our DFT code, range-separated hybrid single point (3 atoms, 7×7×7 k-mesh): 7 s on 16 vCPUs (AMD EPYC).", "Our DFT code, r²SCAN+SOC single point with band energies (3 atoms, 6×6×6 k-mesh, with a search for the band edges over many further k-points): 35 s on 4 vCPUs (AMD EPYC).", "Our DFT code, PBE-based global hybrid+SOC single point (3 atoms, 7×7×7 k-mesh): 43 s on 16 vCPUs (AMD EPYC).", "Our DFT code, PBE-based global hybrid+SOC single point with band energies (3 atoms, 7×7×7 k-mesh, bands at 1 k-point): 45 s on 16 vCPUs (AMD EPYC)."]}}